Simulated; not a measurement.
{"formula": "Ba3Ag3Ga8", "space_group": "Immm", "property": "electric field gradients and quadrupole couplings", "method": {"name": "r²SCAN", "program": "dft", "known_error": "In our tests on 74 crystals, 83 quadrupole couplings of various elements lay typically 10% from the measured ones, and within 25% four times in five, though small ones can be far off."}, "notes": ["The gradients are for atoms at rest. Vzz is the tensor's principal value of largest size. A coupling is the size of eQVzz/h, for the isotope's tabulated quadrupole moment Q (Stone, IAEA, INDC(NDS)-0833, 2021). A site's number counts its element's sites in the structure's order."], "caution": "Some of these results are doubtful; see the notes after them.", "values": {"sites": {"Ba1": {"Vzz_1e21_V_per_m2": -2.43, "asymmetry": 0.65, "isotope": "137Ba", "quadrupole_coupling_size_MHz": 13.9, "highest_NQR_line_MHz": 7.41}, "Ba2": {"Vzz_1e21_V_per_m2": -5.6, "asymmetry": 0.01, "isotope": "137Ba", "quadrupole_coupling_size_MHz": 31.9, "highest_NQR_line_MHz": 16.0}, "Ag1": {"Vzz_1e21_V_per_m2": 6.98, "asymmetry": 0.36}, "Ag2": {"Vzz_1e21_V_per_m2": 6.42, "asymmetry": 0.41}, "Ga1": {"Vzz_1e21_V_per_m2": 5.1, "asymmetry": 0.82, "Vzz_axis": "at 78° to its shortest bond (to Ga)", "isotope": "69Ga", "quadrupole_coupling_size_MHz": 21.1, "highest_NQR_line_MHz": 11.7}, "Ga2": {"Vzz_1e21_V_per_m2": -2.27, "asymmetry": 0.62, "Vzz_axis": "along a", "isotope": "69Ga", "quadrupole_coupling_size_MHz": 9.4, "highest_NQR_line_MHz": 4.99}}}, "structure": {"cell": {"a": 4.59, "b": 10.146, "c": 13.774}, "sites": [["Ba", "2a", 0, 0, 0], ["Ba", "4i", 0, 0, 0.3075], ["Ag", "2d", 0.5, 0, 0.5], ["Ag", "4h", 0, 0.2173, 0.5], ["Ga", "8l", 0, 0.2722, 0.1433], ["Ga", "8l", 0, 0.3631, 0.3342]], "relaxed_in": "r²SCAN", "starting_structure": "a calculated one from the Alexandria database"}, "ground_state": {"method": "r²SCAN", "program": "dft", "energy_above_hull_meV_per_atom": 83, "magnetic_order": "none"}, "notes_on_the_results": {"notes": ["By Löwdin's projections, Ga1's p orbital along the axis of Vzz holds 0.67 electrons, and the two across it 0.74 each on average; Ga2's p orbital along the axis of Vzz holds 0.72 electrons, and the two across it 0.71 each on average. These counts move charge from anions to cations, so they compare only between sites with like neighbours, and to about 0.03 electron. In our tests an imbalance of under 0.2 electron followed the gradient poorly.", "At Ba1, Ba2, Ag1 and Ag2, a coarser mesh of k-points may change the gradient by up to a quarter, or by 0.04 × 10²¹ V/m² where it is small.", "Where the asymmetry is near 1, Vzz's sign and axis say little."]}, "run_times": {"this_property": ["r²SCAN single point with electric field gradients, 2 runs (14 atoms): 26 s (675 k-points) and 30 s (288 k-points) on 16 vCPUs (Intel Xeon).", "r²SCAN single point (14 atoms, 288 k-points): 27 s on 16 vCPUs (Intel Xeon).", "Together these used 22 vCPU-minutes."]}}